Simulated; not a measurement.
{"formula": "AgSe2", "space_group": "C2/m", "property": "optical response and colour of a metal", "method": {"name": "r²SCAN+rVV10", "program": "dft", "known_error": "In our tests on 21 metals, its reflectance near 633 nm missed the measured one by 4 percentage points in the median, but by 19 to 28 in copper, TiN and AuAl₂, and in an earlier test by 38 in VN."}, "notes": ["The spectrum is that of independent particles, without local fields or spin–orbit coupling. The free electrons' damping isn't calculated, but taken as 0.1 eV. The transitions between bands are smeared by 0.1 eV, and their lifetimes, which would smooth peaks and dips, are left out.", "A reflectance is a flat surface's at normal incidence, and the colour is that of its mirror reflection in daylight. They and ε are means over polarisations. The film is free-standing and has that mean ε, and the sunlight is AM1.5G. The sphere is far smaller than the wavelength, and a value for a range is a mean over photon energy. The dip is the lowest clear local minimum from 390 to 750 nm, and its place is only rough.", "r²SCAN+rVV10 puts the filled d bands of Ag too high, so any transitions from them begin too low, in a true metal by some tenths of an eV. Local fields would change ε most for light polarised perpendicular to its layers.", "The lowest plasmon is taken as the first energy at which ε₁ rises through zero with an ε₂ under 2, or under 5 if that zero is sharp. The strongest peak of energy loss can lie far higher. Over 8 eV ε₁ often grazes zero, so the plasmon can be many eV wide, and another zero could have counted. Its energy hasn't been tested against measurement.", "The remaining notes are on the crystal's structure and ground state.", "r²SCAN+rVV10 puts Cu's and Ag's filled d levels too high, so such a compound's gap is typically 0.6 to 1.1 eV too narrow, and can close."], "caution": "The crystal's structure or ground state is in some doubt; see the notes after the results.", "structure": {"cell": {"a": 13.389, "b": 3.893, "c": 5.644, "beta": 109.1}, "sites": [["Ag", "4i", 0.0351, 0, 0.2762], ["Se", "4i", 0.3361, 0, 0.7662], ["Se", "4i", 0.3911, 0, 0.1995]], "relaxed_in": "r²SCAN+rVV10", "starting_structure": "a calculated one from the Alexandria database"}, "values": {"unscreened_plasma_energy_of_free_electrons_eV": 2.18, "least_unscreened_plasma_energy_over_polarisations_eV": 0.98, "polarisation_of_plasmon_and_onset": "in the direction in which the crystal conducts best", "lowest_plasmon_eV": 17.22, "interband_onset_eV": null, "reflectance_percent": {"450 nm": 26, "550 nm": 31, "633 nm": 44, "650 nm": 45}, "permittivity_at_633_nm": {"ε1": 0.52, "ε2": 11}, "dip_in_reflectance": {"wavelength_nm": 400, "reflectance_percent": 18}, "interband_ε2": {"0.5 eV": 15, "0.75 eV": 15, "1 eV": 18, "1.25 eV": 15, "1.5 eV": 13, "2 eV": 10, "3 eV": 3.3, "5 eV": 6.6}, "colour_CIELAB": {"L*": 65, "a*": 7, "b*": 11, "C*": 13}, "sunlight_absorbed_by_an_opaque_piece_percent": 57, "daylight_through_a_10_nm_film_percent": 53, "width_of_hyperbolic_range_eV": 0.03, "absorption_of_a_small_sphere_in_water_um2_per_um3": {"400 to 700 nm": 24, "700 to 1350 nm": 7.5}, "mean_interband_ε2_from_800_to_2500_nm": 15}, "ground_state": {"method": "r²SCAN+rVV10", "program": "dft", "energy_above_hull_meV_per_atom": 38, "magnetic_order": "none"}, "notes_on_the_results": {"notes": ["The free electrons' plasma energy is 2.18 eV (2.6 along b, 2.6 along a and 1.0 perpendicular to the ab plane). The plasmon is given for light polarised in the direction in which the crystal conducts best. That polarisation's ε₁ first rises through zero at 0.41 eV, but with an ε₂ of 30 that is too damped to count as a plasmon. The lowest zero that is sharp, or has little loss, is the plasmon at 17.22 eV.", "Up to 8 eV, the mean ε₂ of the transitions between bands has local peaks of 18 at 1.0 eV and 9.0 at 5.8 eV. For light polarised in the direction in which the crystal conducts best, the ε₂ of the transitions between bands is already over 1 at 0.3 eV, the lowest energy that is looked at, so no onset is given. But it falls under 1 higher up. Counting only energies below 5 eV, it stays there longest from 3.19 eV, and that stretch ends at 3.49 eV. A clear window, in which it stays under 1 just above the plasmon, is looked for only where the plasmon lies under 5 eV.", "At 633 nm, by axis, ε is −1.9 + 5.6i along b, −0.95 + 9.5i nearly perpendicular to the bc plane and 4.4 + 17i at 7° from c. Depending on the polarisation, the reflectance runs from 42 to 47%, a contrast of 6 points by the unrounded values.", "Between 0.5 and 5 eV, a small sphere of it in water absorbs with its most prominent peak at 2.68 eV, where its cross-section for each volume is 32 μm² per μm³ and ε is −1.8 + 4.2i for the polarisation that absorbs most. The sphere's plasmon needs ε₁ near −3.5 and a small ε₂.", "From 5.25 eV to 7.46 eV, ε₁ is negative for one polarisation and positive for another, and that is the widest of several such stretches. But to count as hyperbolic it has to be larger in size than ε₂ in both, and no such range is 0.05 eV wide. Within that stretch it comes nearest at 6.70 eV, where ε is −2.8 + 6.1i perpendicular to the ab plane and 3.5 + 7.5i along a.", "The remaining notes are on the crystal's structure and ground state.", "The crystal lies 38 meV per atom above another structure of this formula, one built by analogy with a form of CuSe₂, in space group Pa-3."]}, "run_times": {"this_property": ["r²SCAN+rVV10 single point with independent-particle optics (6 atoms, 450 k-points, 92 bands, k·p interpolation between the k-points): 2.2 min on 4 vCPUs (Intel Xeon)."]}}